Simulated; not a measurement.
{"formula": "LaScCo10", "space_group": "Pmmm", "property": "relaxed structure and formation energy", "method": {"name": "r²SCAN", "program": "dft", "known_error": "On magnetic metals in our tests, it missed measured formation enthalpies by 0.08 eV per atom and volumes by 2% on average. Its competing phases and elements may have used any of our builds. Put on one zero, their energies agreed within 0.13 meV per atom in nine of ten, but about one magnetic run in fifty ended in another state."}, "notes": ["A learned potential took the relaxation's first steps, and DFT finished it. No distortion of lower symmetry was looked for, except any that an order of spins or orbitals brings, so the crystal may be unstable against one.", "The hull is built from a list of measured and predicted phases of these elements, in the same method. Most of those were relaxed by a learned potential and then loosely by DFT, which in a few left the potential's cell as it was.", "In our tests the cohesive energies of 22 transition metals missed by 0.4 eV per atom on average, and a compound carries its elements' errors in proportion.", "The states at the Fermi level are averaged over about 0.1 eV.", "A label such as Co1 counts that element's sites, in the structure's order.", "The formation energy is relative to double hcp La, hcp Sc (ferromagnetic in r²SCAN, unlike the real metal; the moments lower that metal by about 40 meV per Sc atom) and ferromagnetic fcc Co (lower in r²SCAN than its usual form).", "Our list of phases has no other structure of this formula, so none was compared.", "r²SCAN puts the magnetic metals Cr, Fe and Co too low in energy beside many of their compounds, so one that has been made can seem unstable, most of all where that element is among its competing phases. In our tests, the formation energies of CoSb, Co₂P, Zr₂Co, HfCo₂, FeGe, FeSi and Cr₃Si lay about 0.1 to 0.2 eV per atom above measured ones, but those of Pt's alloys with Cr or Fe (CrPt₃, FePt, FePt₃ and Fe₃Pt) lay about as far below.", "r²SCAN can give a metal moments that are too large, or that the real one lacks, and can choose the wrong order."], "structure": {"cell": {"a": 3.966, "b": 4.82, "c": 8.707}, "sites": [["La", "1a", 0, 0, 0], ["Sc", "1g", 0, 0.5, 0.5], ["Co", "1d", 0.5, 0, 0.5], ["Co", "1f", 0.5, 0.5, 0], ["Co", "2q", 0, 0, 0.3472], ["Co", "2r", 0, 0.5, 0.2056], ["Co", "4v", 0.5, 0.2553, 0.2614]], "relaxed_in": "r²SCAN", "before_relaxation": {"source": "a calculated one from the Alexandria database", "space_group": "Pmmm", "cell": {"a": 3.979, "b": 4.869, "c": 8.566}, "sites": [["La", "1a", 0, 0, 0], ["Sc", "1g", 0, 0.5, 0.5], ["Co", "1d", 0.5, 0, 0.5], ["Co", "1f", 0.5, 0.5, 0], ["Co", "2q", 0, 0, 0.345], ["Co", "2r", 0, 0.5, 0.1916], ["Co", "4v", 0.5, 0.257, 0.2612]]}}, "values": {"formation_energy_eV_per_atom": -0.032, "energy_above_hull_meV_per_atom": 49, "cohesive_energy_eV_per_atom": 4.63, "band_gap_eV": 0.0, "states_at_fermi_level_per_eV_per_atom": 0.78, "unenhanced_sommerfeld_coefficient_mJ_per_K2_per_mol_of_atoms": 1.83, "density_g_per_cm3": 7.71, "volume_Å3_per_atom": 13.87, "magnetic_order": "ferromagnetic", "kind_of_order_is_decided_in_this_method": true, "net_moment_μB_per_formula_unit": 15.59, "dimensions_of_bonding": 3, "is_polar": false, "nearest_neighbours_Å": {"Co–Co": 2.36, "Sc–Co": 2.56, "La–Co": 3.0}, "neighbours": {"La": "18 Co at 3.00 to 3.26 Å and 2 La at 3.97 Å", "Sc": "18 Co (6 at 2.56 to 2.75 and 12 at 3.10 to 3.12 Å)", "Co1": "8 Co (4 at 2.39 and 4 at 2.41 Å) and 4 Sc at 3.12 Å [icosahedron]", "Co2": "8 Co (4 at 2.56 and 4 at 2.67 Å) and 4 La at 3.12 Å", "Co3": "9 Co at 2.39 to 2.71 Å, 2 Sc at 2.75 Å and 1 La at 3.02 Å", "Co4": "8 Co (4 at 2.36, 2 at 2.67 and 2 at 2.71 Å), 1 Sc at 2.56 Å and 2 La at 3.00 Å", "Co5": "8 Co at 2.36 to 2.56 Å, 2 Sc at 3.10 Å and 2 La at 3.26 Å [icosahedron]"}, "shortest_distances_of_other_pairs_Å": {"Sc–Sc": 3.97}, "lowest_mixture_of_other_formulas": [{"formula": "LaCo13", "space_group": "Fm-3c", "share_of_atoms": 0.583, "formation_energy_eV_per_atom": -0.012, "structure_is_from": "the Materials Project"}, {"formula": "ScCo2", "space_group": "Fd-3m", "share_of_atoms": 0.25, "formation_energy_eV_per_atom": -0.275, "structure_is_from": "the Materials Project"}, {"formula": "LaCo3", "space_group": "R-3m", "share_of_atoms": 0.167, "formation_energy_eV_per_atom": -0.036, "structure_is_from": "Alexandria"}], "energy_above_that_mixture_meV_per_atom": 49}, "run_times": {"relaxation_and_ground_state": ["The learned potential PET-OMat, first guess at the structure, which DFT may not use (12 atoms): 9 s on 4 vCPUs (AMD EPYC).", "r²SCAN single point, 2 runs (12 atoms, spin-polarised): 81 s (60 k-points) and 2.2 min (210 k-points, light settings) on 4 vCPUs (Intel Xeon).", "r²SCAN single point (24 atoms, 108 k-points, spin-polarised, light settings): 15 min on 16 vCPUs (AMD EPYC).", "r²SCAN relaxation, 4 runs (spin-polarised): from 25 s (12 atoms, 252 k-points, 9 steps) to 5.7 min (24 atoms, 128 k-points, 10 steps) on 16 vCPUs, summing to 9.2 min.", "r²SCAN single point, 19 runs (12 atoms, light settings): from 25 s (210 k-points) to 1.9 min (210 k-points, spin-polarised) on 4 vCPUs (Intel Xeon), summing to 18 min.", "r²SCAN single point, 17 runs (spin-polarised): from 21 s to 1.8 min (both of those: 24 atoms, 108 k-points, light settings) on 16 vCPUs, summing to 15 min.", "r²SCAN single point with band energies (12 atoms, 504 k-points, bands at 236 k-points, spin-polarised): 62 s on 16 vCPUs (Intel Xeon).", "Together these used 12 vCPU-hours."]}}